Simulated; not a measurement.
{"formula": "Ba2VO4", "space_group": "P2_1/c", "property": "orbital make-up of the electronic states", "method": {"name": "r²SCAN+U (U = 1 eV on V), with Löwdin's projections of the states", "program": "our DFT code", "known_error": "In our tests on eleven compounds of Cr to Ni, VASP's U, which acts on other orbitals than our DFT code's, gave the d states 1 to 9 points more of the valence edge, in one made the lowest empty state another band's, and moved the d states' centre up by up to 0.4 eV and the anion's p down by up to 0.6 in the five where those were compared, while another choice of orbitals often changes a share by 10 to 60% of itself."}, "notes": ["Our DFT code projects the states on free atoms' orbitals, made orthogonal by Löwdin's method, and our own script averages over energy, so counts and shares are approximate.", "A shell's centre is the mean energy of the middle 80% of its filled states, over all its element's atoms, and its marks are the means around their 10% and 90% points. Its count includes its share of the bonds, so a formally empty shell has one too.", "What a shell has below the lowest energy that is counted, as in the 2s bands of N, O and F, is left out, so its count can be short.", "Energies are from the valence-band top, and states are counted down to −12 eV, or −17 for Ba 5p. A shell may have gaps between its marks, so its centre is a mean and needn't be a level. Weight in a distant band can pull a mark far out, and the centre too.", "The U lowers the filled states of the shell that it acts on and raises the empty ones, so these figures depend on its size.", "The shares of the highest filled and the lowest empty state are means over any states that are degenerate with them. Those within 0.3 eV can differ, since a flatter band nearby can outweigh that state.", "The rest of the states lies in shells that aren't named, such as most elements' outer s, or in no orbital, as between the atoms. Most metals' empty p shells aren't projected on, so their neighbours' counts and shares take in part of that weight.", "The empty d shell of Ba is projected on for the shares, and not for the counts.", "The d shell of Ba is wide enough to take in part of the neighbours' states, so its weight in the filled states can be too high.", "These states are calculated without spin–orbit coupling, which would split Ba 5p.", "The remaining notes are on the crystal's structure and ground state.", "r²SCAN+U can choose the wrong magnetic order, or give one to a crystal that really has none.", "A U can give moments to a compound with one d electron that really has none, as it does the metal SrVO₃, and VO₂, whose ions really pair."], "caution": "The crystal's structure or ground state is in some doubt; see the notes after the results.", "values": {"filled_shells": {"Ba 5p": {"electrons_per_atom": 5.9, "centre_eV": -13.24, "lower_mark_eV": -13.7, "upper_mark_eV": -12.3}, "V 3d": {"electrons_per_atom": 3.1, "centre_eV": -4.36, "lower_mark_eV": -5.5, "upper_mark_eV": -0.1}, "O 2p": {"electrons_per_atom": 5.1, "centre_eV": -4.33, "lower_mark_eV": -5.4, "upper_mark_eV": -3.3}}, "shares_within_0.3_eV_of_the_valence_band_top_percent": {"V 3d": 62, "O 2p": 29, "Ba 5d": 6, "the rest": 3}, "shares_within_0.3_eV_of_the_conduction_band_bottom_percent": {"V 3d": 70, "O 2p": 19, "Ba 5d": 9, "the rest": 3}, "shares_of_the_highest_filled_state_percent": {"V 3d": 62, "O 2p": 32, "Ba 5d": 4, "the rest": 3}, "shares_of_the_lowest_empty_state_percent": {"V 3d": 70, "O 2p": 15, "Ba 5d": 12, "the rest": 2}}, "structure": {"cell": {"a": 6.129, "b": 7.69, "c": 11.643, "beta": 117.85}, "sites": [["Ba", "4e", 0.0266, 0.0043, 0.3029], ["Ba", "4e", 0.3154, 0.6564, 0.575], ["V", "4e", 0.3401, 0.2193, 0.5816], ["O", "4e", 0.1421, 0.178, 0.1353], ["O", "4e", 0.2467, 0.1739, 0.9268], ["O", "4e", 0.2905, 0.5078, 0.0825], ["O", "4e", 0.3358, 0.7407, 0.3316]], "relaxed_in": "r²SCAN+U (U = 1 eV on V)", "starting_structure": "a guess, made by putting other elements into another crystal's structure, and relaxing or resizing it with learned potentials"}, "ground_state": {"method": "r²SCAN+U", "program": "our DFT code", "energy_above_hull_meV_per_atom": 0, "magnetic_order": "antiferromagnetic", "kind_of_order_is_decided_in_this_method": false}, "notes_on_the_results": {"notes": ["The highest energy at which Ba 5p holds most of the states is −12.75 eV, and the next band begins 7.00 eV above that.", "The remaining notes are on the crystal's structure and ground state.", "The crystal's relaxation began in space group Pna2_1 with 28 atoms in the primitive cell, and didn't keep that symmetry.", "The lowest calculated mixture of competing phases rests on the fitted energy of V, with which that metal's compounds are usually off by 0.1 eV for each of its atoms, and seldom by over 0.3. Alloys and other metal-rich compounds of V are left out in r²SCAN+U, and one of them might lower the mixture.", "The magnetic order is undecided, since the lowest states are too close to rank with confidence.", "The gap depends on the order: in r²SCAN+U and on the same k-points, another state, with a net moment of 1.0 μB per formula unit, has a gap that is 0.13 eV narrower.", "The electrons with a U may settle in several states, and this is the lowest that a search found in this cell."]}, "run_times": {"this_property": ["Our DFT code, r²SCAN+U single point with density of states, 2 runs (28 atoms, 48 k-points, 432-point k-mesh for the density of states, spin-polarised): 7.6 to 10 min each on 16 vCPUs (AMD EPYC).", "Of these, the runs added for the analysis of the shells (methods run: r²SCAN+U) used 2.0 vCPU-hours.", "Of these, the runs added for the analysis of the band edges (methods run: r²SCAN+U) used 2.8 vCPU-hours.", "A calculation may also rest on runs that weren't added for it."]}}